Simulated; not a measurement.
{"formula": "Cs3LiCe2Se6", "space_group": "C2/m", "property": "spin–orbit splittings at the band edges", "method": {"name": "r²SCAN with spin–orbit coupling", "program": "dft", "known_error": "In our tests on 11 semiconductors with no atom heavier than tellurium, r²SCAN's split-off energies were typically 5% under the measured ones (in Carrier and Wei, arXiv:cond-mat/0403409), while its gaps are usually too narrow, and its spin splittings have had only one test against measurement (Sakano et al., arXiv:1205.3005)."}, "notes": ["The bands, and so the gap, were made self-consistent with spin–orbit coupling, with no atom moved.", "The crystal has an inversion, which with time reversal keeps every level twofold, so no band's spins are split.", "Coordinates of k are in the reciprocal axes of the conventional cell.", "The remaining notes are on the crystal's structure and ground state.", "r²SCAN leaves the 4f electron of trivalent Ce at the Fermi level, which can make an insulator a metal. A partly filled 4f shell has several states in r²SCAN, and a calculation can end in one that is up to 0.1 eV per atom above the lowest.", "The gap in r²SCAN+rVV10 is typically 20 to 30% too narrow, by our tests."], "caution": "The crystal's structure or ground state is in some doubt; see the notes after the results.", "structure": {"cell": {"a": 7.392, "b": 12.838, "c": 8.593, "beta": 106.42}, "sites": [["Cs", "2a", 0, 0, 0], ["Cs", "4g", 0, 0.342, 0], ["Li", "2d", 0, 0.5, 0.5], ["Ce", "4h", 0, 0.1671, 0.5], ["Se", "4i", 0.2169, 0, 0.6809], ["Se", "8j", 0.2361, 0.3259, 0.6879]], "relaxed_in": "r²SCAN+rVV10", "starting_structure": "a calculated one from the Alexandria database"}, "values": {"r²SCAN_gap_without_the_coupling_eV": 1.22, "r²SCAN_gap_with_the_coupling_eV": 1.14, "valence_top_at": "near k = (0.42, 0.42, −0.17)", "conduction_bottom_at": "near k = (0.08, 0.25, −0.5)", "valence_spin_splitting_meV": 0, "valence_spin_splitting_coefficient_α_eV_Å": 0, "conduction_spin_splitting_meV": 0, "conduction_spin_splitting_coefficient_α_eV_Å": 0}, "ground_state": {"method": "r²SCAN+rVV10", "program": "dft", "energy_above_hull_meV_per_atom": 46, "magnetic_order": "none"}, "notes_on_the_results": {"notes": ["Without the coupling, neither edge is a threefold level that lies clear of the other bands, so no split-off energy is given.", "The remaining notes are on the crystal's structure and ground state.", "Its Ce comes out tetravalent, with no moment, which is doubtful in a compound without N, O, F or Cl: in our tests Ce was trivalent in all 30 such compounds that had a gap and a measured structure, though most of their formulas ask for that. So the real crystal, if it exists, may have moments on Ce, and then a narrower gap or none, whatever the method's usual error."]}, "run_times": {"this_property": ["r²SCAN single point, 2 runs (12 atoms): 12 s (3×3×3 k-mesh) and 33 s (100 k-points) on 4 vCPUs (Intel Xeon).", "r²SCAN single point with band energies, 2 runs (12 atoms, 3×3×3 k-mesh): 7 s (bands at 77 k-points) and 9 s (bands at 50 k-points) on 16 vCPUs.", "r²SCAN single point with band energies (12 atoms, 3×3×3 k-mesh, bands at 34 k-points): 30 s on 4 vCPUs (Intel Xeon).", "r²SCAN+SOC single point with band energies (12 atoms, 3×3×3 k-mesh, with a search for the band edges over many further k-points): 27 s on 16 vCPUs (Intel Xeon).", "Together these used 16 vCPU-minutes."]}}